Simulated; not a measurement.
{"formula": "CaSe", "space_group": "Fm-3m", "property": "an insulator's gap by self-consistent GW, the same whatever the starting functional", "method": {"name": "QSGW, starting from the crystal as relaxed in r²SCAN+rVV10", "program": "VASP 6.6.1; our DFT code", "as_run": ["QSGW, by VASP on top of our DFT code's G₀W₀, on the structure that r²SCAN+rVV10 relaxed in our DFT code, without spin–orbit coupling or phonons. Starting from HSE06, the levels and orbitals are iterated in both G and the screening."], "by_quantity": ["band gap, least direct gap: QSGW"], "in_general": "Quasiparticle self-consistent GW iterates the levels and orbitals until they reproduce themselves, so it doesn't depend on the starting functional. Its screening lacks the attraction between electrons and holes and is too weak, so its gaps were 0.55 eV wider than measured ones on average over 154 crystals (Großmann and colleagues, 2025). Spin–orbit coupling and phonons, which both narrow gaps, are left out. Our DFT code calculates the first step and VASP the further cycles. Our own scripts extrapolate the first step in plane waves and k-points, add the cycles' change, corrected for their coarse mesh, and interpolate onto denser bands."}, "notes": ["QSGW, by VASP on top of our DFT code's G₀W₀, on the structure that r²SCAN+rVV10 relaxed in our DFT code, without spin–orbit coupling or phonons. Starting from HSE06, the levels and orbitals are iterated in both G and the screening."], "structure": {"cell": {"a": 5.909}, "sites": [["Ca", "4a", 0, 0, 0], ["Se", "4b", 0.5, 0.5, 0.5]], "relaxed_in": "r²SCAN+rVV10", "starting_structure": "a measured one from the Crystallography Open Database"}, "values": {"band_gap_by_QSGW_in_eV": 4.56, "least_direct_gap_by_QSGW_in_eV": 5.63}, "notes_on_the_results": {"notes": ["Band gap by QSGW: 4.56 eV, indirect, from Γ to X. The least direct gap is 5.63 eV, at Γ.", "Between the two edge states HSE06 gives a gap of 2.96 eV, one step of GW from it gives 4.15 and QSGW gives 4.56."], "on_the_method": {"caveats": ["The numerical error is about ±0.09 eV, its largest part from the first step's extrapolations."], "uncertainty_of_the_calculation": {"band gap": "0.09 eV"}}}, "run_times": {"this_calculation": ["Our DFT code, G₀W₀@HSE06 quasiparticle energies with their ground state, 2 runs (2 atoms, 130 bands, 100 eV screening cutoff): 24 s (4×4×4 k-mesh) and 45 s (128 k-points) on 4 vCPUs (Intel Xeon).", "Our DFT code, G₀W₀@HSE06 quasiparticle energies with their ground state (2 atoms, 2×2×2 k-mesh, 130 bands, 100 eV screening cutoff): 8 s on 4 vCPUs (Intel Xeon).", "Our DFT code, G₀W₀@HSE06 quasiparticle energies with their ground state, 3 runs (2 atoms, 2×2×2 k-mesh): from 12 s (504 bands, 260 eV screening cutoff) to 23 s (1,734 bands, 600 eV screening cutoff) on 16 vCPUs (Intel Xeon), summing to 51 s."]}}